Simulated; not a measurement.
{"formula": "Fe2InSnO6", "space_group": "P1", "property": "phonon spectrum", "method": {"name": "harmonic phonons by finite displacements in r²SCAN+U", "program": "The DFT code for the forces and phonopy 4.13 for the interpolation, with our own scripts for the force constants and sums", "known_error": "In our tests of r²SCAN on magnetic insulators, mostly with a U, the highest optical frequency at Γ, without any longitudinal shift, was typically 1% from the measured one and at worst 35% (17 crystals), and the entropy, which lacks the spins' part, up to 22% too low (4)."}, "notes": ["The force constants are from frozen waves at 8 distinct wavevectors, on a superlattice that is at least 10 Å across.", "The LO–TO splitting is from Born charges and ε∞ found by perturbation theory with PBEsol+U, on the crystal as relaxed in PBEsol+U, with a U of 3.5 eV on Fe, so the longitudinal modes and the highest frequency are less sure than the rest.", "The optical frequencies at Γ are without the shift of the longitudinal modes.", "The sums over the modes are given whether or not the crystal survives to each temperature, and leave out anharmonicity, thermal expansion and the spins' part.", "The forces are those of its calculated ferrimagnetic order at 0 K.", "An instability between the calculated wavevectors could be missed, as could a weak one to a uniform strain.", "The Debye temperature is that of a Debye spectrum with the same mean frequency, and can lie far from the usual one, which rests on the sound waves.", "The dispersion's lines are in the reciprocal axes of the conventional cell, and run from Γ up to the wave that doubles the primitive cell. A point with * is interpolated, which is least sure for the lowest branches, and can make a real mode imaginary. At ζ = 0 the longitudinal modes have their shift for that direction.", "Wavevectors q are in the reciprocal axes of the conventional cell.", "The values leave out spin–orbit coupling.", "The remaining notes are on the crystal's structure and ground state.", "In our tests on oxides, the gap in r²SCAN with a U missed measured ones by 0.5 eV on average, and was about as often too wide as too narrow.", "r²SCAN+U can choose the wrong magnetic order, or give one to a crystal that really has none.", "With a U, an order of the d orbitals can distort a crystal far more than it really does."], "caution": "Some of these results are doubtful; see the notes after them.", "structure": {"cell": {"a": 5.291, "b": 5.331, "c": 5.586, "alpha": 90.84, "beta": 117.63, "gamma": 119.67}, "sites": [["Fe", "1a", 0, 0, 0], ["Fe", "1a", 0.0014, 0.5036, 0.4954], ["In", "1a", 0.4243, 0.712, 0.1377], ["Sn", "1a", 0.4175, 0.2081, 0.626], ["O", "1a", 0.202, 0.3926, 0.3199], ["O", "1a", 0.205, 0.2849, 0.8199], ["O", "1a", 0.4964, 0.1129, 0.3108], ["O", "1a", 0.5332, 0.9223, 0.8168], ["O", "1a", 0.8987, 0.6107, 0.8103], ["O", "1a", 0.9258, 0.8167, 0.3143]], "relaxed_in": "r²SCAN+U (U = 2.5 eV on Fe)", "starting_structure": "a calculated one from the Alexandria database"}, "values": {"has_imaginary_modes": false, "highest_frequency_cm-1": 657, "optical_frequencies_at_gamma_cm-1": [131, 177, 184, 187, 215, 224, 243, 251, 266, 269, 276, 302, 303, 332, 368, 381, 400, 428, 445, 453, 489, 499, 508, 584, 599, 613, 649], "highest_longitudinal_frequency_at_gamma_cm-1": 651, "frequencies_at_zone_boundary_cm-1": {"q = (0, 1/2, 1/2)": [90, 118, 122, 128, 139, 165, 190, 192, 203, 234, 255, 271, 286, 308, 319, 339, 350, 364, 387, 426, 433, 455, 472, 498, 538, 555, 571, 602, 627, 652], "q = (1/2, 0, 0)": [92, 116, 121, 126, 139, 167, 187, 195, 204, 234, 248, 274, 284, 309, 322, 328, 353, 355, 389, 406, 450, 451, 464, 507, 534, 552, 584, 608, 623, 647], "q = (1/2, 1/2, 1/2)": [96, 112, 118, 125, 137, 165, 188, 196, 203, 232, 253, 280, 286, 317, 321, 327, 334, 362, 390, 424, 441, 451, 475, 495, 545, 559, 574, 598, 628, 651], "q = (1/2, 1/2, 0)": [98, 107, 111, 117, 142, 149, 201, 219, 234, 248, 255, 260, 269, 280, 301, 327, 361, 365, 390, 406, 433, 445, 472, 493, 517, 559, 582, 612, 638, 652], "q = (0, 0, 1/2)": [98, 113, 116, 120, 125, 148, 197, 234, 239, 244, 252, 254, 289, 295, 310, 337, 378, 384, 385, 387, 400, 434, 484, 545, 553, 557, 563, 573, 645, 655], "q = (1/2, 0, 1/2)": [99, 100, 109, 117, 135, 149, 204, 225, 233, 248, 252, 262, 274, 288, 304, 315, 363, 368, 376, 391, 436, 452, 462, 501, 519, 566, 582, 611, 631, 657], "q = (0, 1/2, 0)": [99, 101, 111, 117, 146, 148, 203, 224, 229, 244, 253, 260, 271, 279, 303, 323, 369, 379, 388, 419, 433, 440, 465, 498, 523, 552, 571, 616, 629, 657]}, "dispersion_cm-1": {"(ζ, 0, 0)": {"ζ = 0": [0, 0, 0, 131, 177, 184, 187, 216, 225, 248, 253, 266, 271, 292, 302, 316, 332, 371, 396, 401, 439, 450, 481, 495, 507, 553, 593, 611, 629, 649], "ζ = 1/4*": [63, 75, 119, 130, 146, 163, 182, 206, 231, 236, 252, 269, 286, 293, 307, 327, 342, 371, 388, 398, 441, 448, 477, 503, 518, 549, 584, 613, 630, 649], "ζ = 1/2": [92, 116, 121, 126, 139, 167, 187, 195, 204, 234, 248, 274, 284, 309, 322, 328, 353, 355, 389, 406, 450, 451, 464, 507, 534, 552, 584, 608, 623, 647]}, "(0, ζ, 0)": {"ζ = 0": [0, 0, 0, 131, 177, 184, 187, 216, 225, 244, 254, 267, 273, 283, 302, 304, 340, 372, 396, 406, 444, 451, 477, 499, 507, 558, 585, 613, 624, 650], "ζ = 1/4*": [57, 66, 115, 122, 156, 162, 186, 213, 236, 240, 253, 266, 279, 288, 292, 321, 351, 381, 389, 411, 438, 450, 464, 496, 518, 562, 575, 615, 627, 653], "ζ = 1/2": [99, 101, 111, 117, 146, 148, 203, 224, 229, 244, 253, 260, 271, 279, 303, 323, 369, 379, 388, 419, 433, 440, 465, 498, 523, 552, 571, 616, 629, 657]}, "(0, 0, ζ)": {"ζ = 0": [0, 0, 0, 133, 177, 184, 187, 215, 225, 243, 252, 266, 275, 301, 303, 330, 368, 369, 389, 402, 428, 450, 460, 498, 501, 554, 597, 607, 631, 650], "ζ = 1/4*": [56, 64, 103, 136, 152, 161, 179, 222, 238, 247, 251, 273, 278, 289, 307, 335, 370, 373, 391, 396, 418, 445, 473, 514, 519, 554, 587, 597, 636, 654], "ζ = 1/2": [98, 113, 116, 120, 125, 148, 197, 234, 239, 244, 252, 254, 289, 295, 310, 337, 378, 384, 385, 387, 400, 434, 484, 545, 553, 557, 563, 573, 645, 655]}}, "density_of_states": {"bin_width_cm-1": 40, "percent_of_modes": [0, 1, 8, 9, 5, 7, 11, 9, 6, 7, 6, 7, 4, 5, 5, 6, 3]}, "mean_frequency_cm-1": 342, "mean_frequency_by_element_cm-1": {"Fe": 227, "In": 170, "Sn": 204, "O": 431}, "debye_temperature_of_the_mean_frequency_K": 655, "widest_gap_cm-1": 0, "zero_point_energy_meV_per_atom": 63.5, "vibrational_free_energy_meV_per_atom": {"50 K": 63, "100 K": 62, "200 K": 54, "298 K": 38, "600 K": -48, "1000 K": -218}, "vibrational_entropy_J_per_K_mol_atoms": {"50 K": 1.0, "100 K": 4.2, "200 K": 12.2, "298 K": 19.2, "600 K": 34.4, "1000 K": 46.6}, "isochoric_heat_capacity_J_per_K_mol_atoms": {"50 K": 2.4, "100 K": 7.6, "200 K": 15.5, "298 K": 19.5, "600 K": 23.3, "1000 K": 24.3}, "isochoric_specific_heat_at_298_K_J_per_g_K": 0.443, "mean_on_site_force_constant_N_per_m": {"Fe": 200, "In": 260, "Sn": 389, "O": 194}, "rms_displacement_along_one_axis_at_298_K_Å": {"Fe": 0.07, "In": 0.066, "Sn": 0.06, "O": 0.075}, "rms_displacement_along_one_axis_at_0_K_Å": {"Fe": 0.04, "In": 0.033, "Sn": 0.03, "O": 0.054}, "rms_displacement_by_axis_at_298_K_Å": {"Fe": {"a": 0.067, "b": 0.068, "c": 0.074}, "In": {"a": 0.062, "b": 0.062, "c": 0.071}, "Sn": {"a": 0.059, "b": 0.059, "c": 0.061}, "O": {"a": 0.072, "b": 0.073, "c": 0.078}}}, "ground_state": {"method": "r²SCAN+U", "program": "dft", "energy_above_hull_meV_per_atom": 39, "magnetic_order": "ferrimagnetic"}, "notes_on_the_results": {"notes": ["The zone's boundary is listed only where a wave doubles the cell. The softest mode there has 49% of its kinetic energy on In, 21% on Sn, 18% on Fe and 12% on O. In moves furthest.", "The spectrum has no gap wider than 6 cm⁻¹.", "Its d or f orbitals are ordered, and how its modes split depends on which of their states the search found.", "The remaining notes are on the crystal's structure and ground state.", "The crystal's relaxation began in space group R3 with 10 atoms in the primitive cell, and didn't keep that symmetry.", "The lowest calculated mixture of competing phases rests on the fitted energy of Fe, with which that metal's compounds are usually off by 0.1 eV for each of its atoms, and seldom by over 0.3. Alloys and other metal-rich compounds of Fe are left out in r²SCAN+U, and one of them might lower the mixture."]}, "run_times": {"this_property": ["r²SCAN+U single point, 280 runs (spin-polarised): from 33 s (10 atoms, 8×8×8 k-mesh) to 3.5 min (20 atoms, 256 k-points) on 16 vCPUs (AMD EPYC), summing to 8.6 h.", "PBEsol+U single point, 4 runs (10 atoms, spin-polarised): from 12 s (48 k-points, light settings) to 39 s (100 k-points) on 4 vCPUs (AMD EPYC), summing to 1.7 min.", "PBEsol+U single point (10 atoms, 384 k-points, spin-polarised): 21 s on 16 vCPUs (AMD EPYC).", "PBEsol+U search for the lowest filling of the orbitals, 2 runs (10 atoms, 3×3×3 k-mesh, spin-polarised, light settings): 18 to 85 s each on 4 vCPUs (AMD EPYC).", "PBEsol+U relaxation, 2 runs (10 atoms, spin-polarised): 28 s (7×7×7 k-mesh, 2 steps) and 50 s (180 k-points, 8 steps) on 16 vCPUs (AMD EPYC).", "PBEsol+U single point with band energies, 2 runs (10 atoms, 7×7×7 k-mesh, spin-polarised): 21 s (bands at 22 k-points) and 53 s (bands at 506 k-points) on 16 vCPUs (AMD EPYC).", "PBEsol+U DFPT permittivity and Born charges with their ground state (10 atoms, 7×7×7 k-mesh, 8×8×8 k-mesh for the field's response in a reduced basis, 800-point k-mesh for the sum of the electric susceptibility, spin-polarised): 6.8 min on 16 vCPUs (AMD EPYC).", "phonopy, phonon spectrum and thermal properties from given force constants (10 atoms): 5 s on 4 vCPUs (AMD EPYC).", "phonopy, phonon density of states from given force constants (10 atoms): 3 s on 4 vCPUs (AMD EPYC).", "phonopy, phonon dispersion from given force constants (10 atoms): 2 s on 4 vCPUs (AMD EPYC).", "Together these used 141 vCPU-hours."]}}